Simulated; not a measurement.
{"formula": "KNaTl2Cl8", "space_group": "I-4", "property": "relaxed structure and formation energy", "method": {"name": "r²SCAN+rVV10", "program": "our DFT code"}, "notes": ["A learned potential took the relaxation's first steps, and DFT finished it. No distortion of lower symmetry was looked for, except any that an order of spins or orbitals brings, so the crystal may be unstable against one.", "The values with spin–orbit coupling rest on a further run, with no atom moved. All the others leave it out. In our tests on six compounds, our DFT code and VASP differed by 0.01 eV per atom on average in the coupling's effect on the formation energy.", "The hull is built from a list of measured and predicted phases of these elements, in the same method. Most of those were relaxed by a learned potential and then loosely by DFT, which in a few left the potential's cell as it was.", "Without spin–orbit coupling, which lowers free atoms of Tl, Pb, Bi and Po, the cohesive energy is too high.", "A label such as Tl1 counts that element's sites, in the structure's order.", "The formation energy is relative to bcc K, bcc Na, hcp Tl and Cl₂ molecules.", "Our list of phases has no other structure of this formula, so none was compared.", "The gap of a halide in r²SCAN+rVV10 is typically 25 to 35% too narrow, by our tests."], "structure": {"cell": {"a": 6.716, "c": 14.712}, "sites": [["K", "2a", 0, 0, 0], ["Na", "2c", 0, 0.5, 0.25], ["Tl", "2b", 0, 0, 0.5], ["Tl", "2d", 0, 0.5, 0.75], ["Cl", "8g", 0.1734, 0.2526, 0.4081], ["Cl", "8g", 0.1854, 0.7583, 0.834]], "relaxed_in": "r²SCAN+rVV10", "before_relaxation": {"source": "a calculated one from the Alexandria database", "space_group": "I-4", "cell": {"a": 6.854, "c": 15.629}, "sites": [["K", "2a", 0, 0, 0], ["Na", "2c", 0, 0.5, 0.25], ["Tl", "2b", 0, 0, 0.5], ["Tl", "2d", 0, 0.5, 0.75], ["Cl", "8g", 0.1653, 0.2532, 0.4124], ["Cl", "8g", 0.1784, 0.7591, 0.8299]]}}, "values": {"formation_energy_eV_per_atom": -1.372, "energy_above_hull_meV_per_atom": 12, "cohesive_energy_eV_per_atom": 2.81, "band_gap_eV": 2.56, "gap_is_direct": true, "least_direct_gap_eV": 2.56, "density_g_per_cm3": 3.78, "volume_Å3_per_atom": 27.65, "magnetic_order": "none", "formation_energy_with_spin_orbit_eV_per_atom": -1.362, "band_gap_with_spin_orbit_eV": 2.55, "least_direct_gap_with_spin_orbit_eV": 2.55, "dimensions_of_bonding": 3, "is_polar": false, "nearest_neighbours_Å": {"Tl–Cl": 2.46, "Na–Cl": 2.94, "K–Cl": 3.07}, "neighbours": {"K": "8 Cl (4 at 3.07 and 4 at 3.19 Å) [KCl₈ triangular dodecahedron]", "Na": "8 Cl (4 at 2.94 and 4 at 3.09 Å) [NaCl₈ triangular dodecahedron]", "Tl1": "4 Cl at 2.46 Å [TlCl₄ tetrahedron]", "Tl2": "4 Cl at 2.47 Å [TlCl₄ tetrahedron, angles 105 to 120°]", "Cl1": "1 Tl at 2.46 Å, 1 K at 3.07 Å and 1 Na at 3.09 Å", "Cl2": "1 Tl at 2.47 Å, 1 Na at 2.94 Å and 1 K at 3.19 Å"}, "lowest_mixture_of_other_formulas": [{"formula": "TlCl3", "space_group": "C2/m", "share_of_atoms": 0.444, "formation_energy_eV_per_atom": -0.939, "structure_is_from": "the Materials Project"}, {"formula": "K2NaTlCl6", "space_group": "P2_1/c", "share_of_atoms": 0.417, "formation_energy_eV_per_atom": -1.766, "structure_is_from": "Alexandria"}, {"formula": "Na3TlCl6", "space_group": "P-31c", "share_of_atoms": 0.139, "formation_energy_eV_per_atom": -1.665, "structure_is_by_analogy": true}], "energy_above_that_mixture_meV_per_atom": 12}, "notes_on_the_results": {"notes": ["Through its 8 Cl, Na shares corners with 8 Tl. Through its 4 Cl, each Tl shares corners with 4 Na. That count leaves out K.", "No moments survive from a start with parallel spins.", "The band gap is direct, at Γ."], "on_the_method": {"known_error": "On compounds with a large volume per atom in our tests, it missed measured formation enthalpies by 0.06 eV per atom and volumes by 1.7% on average. Its competing phases and elements may have used any of our builds. Put on one zero, their energies agreed within 0.13 meV per atom in nine of ten, but about one magnetic run in fifty ended in another state."}}, "run_times": {"relaxation_and_ground_state": ["The learned potential PET-MAD, first guess at the structure, which DFT may not use (12 atoms): 15 s on 4 vCPUs (AMD EPYC).", "Our DFT code, r²SCAN+rVV10 single point, 3 runs (12 atoms): from 9 s (3×3×3 k-mesh) to 32 s (32 k-points, spin-polarised) on 4 vCPUs (Intel Xeon), summing to 70 s.", "Our DFT code, r²SCAN+rVV10 relaxation (12 atoms, 32 k-points, 5 steps): 31 s on 4 vCPUs (Intel Xeon).", "Our DFT code, r²SCAN+rVV10 single point with band energies (12 atoms, 32 k-points, bands at 34 k-points): 13 s on 16 vCPUs (Intel Xeon).", "Our DFT code, r²SCAN+rVV10 single point with band energies (12 atoms, 32 k-points, bands at 4 k-points): 17 s on 4 vCPUs (Intel Xeon).", "Our DFT code, r²SCAN+rVV10+SOC single point with band energies (12 atoms, 3×3×3 k-mesh, bands at 8 k-points): 15 s on 16 vCPUs (Intel Xeon).", "Together these used 16 vCPU-minutes."]}}